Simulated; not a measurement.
{"formula": "C3H3KN10O2", "space_group": "P-1", "property": "refractive index and optical absorption", "method": {"name": "r²SCAN+rVV10 by independent particles, moved to HSE06's gap, without excitons, local fields, phonons or spin–orbit coupling", "program": "dft", "known_error": "In our tests on 54 crystals with direct gaps over 1.2 eV, it missed the refractive index measured below the gap by 3% on average, while Abbe numbers were about a quarter too high, and absorption near the edge was often only half the measured."}, "notes": ["Local fields, which are strong in a molecule or a molecular ion, would lower the index most along its bonds, and can halve the birefringence, though they hardly changed a carbonate's.", "Coordinates of k are in the reciprocal axes of the conventional cell.", "The remaining notes are on the crystal's structure and ground state.", "The gap in r²SCAN+rVV10 is typically 20 to 30% too narrow, by our tests."], "structure": {"cell": {"a": 5.351, "b": 7.669, "c": 11.424, "alpha": 97.29, "beta": 103.4, "gamma": 109.77}, "sites": [["K", "2i", 0.1589, 0.3338, 0.4215], ["C", "2i", 0.2794, 0.2765, 0.9195], ["C", "2i", 0.3975, 0.8226, 0.2996], ["C", "2i", 0.4766, 0.1971, 0.7963], ["O", "2i", 0.3118, 0.5739, 0.6534], ["O", "2i", 0.2635, 0.075, 0.2446], ["N", "2i", 0.0225, 0.3194, 0.1526], ["N", "2i", 0.0857, 0.3345, 0.0658], ["N", "2i", 0.136, 0.3714, 0.9696], ["N", "2i", 0.1771, 0.9369, 0.4067], ["N", "2i", 0.2307, 0.8001, 0.4516], ["N", "2i", 0.2809, 0.953, 0.3113], ["N", "2i", 0.3654, 0.7259, 0.388], ["N", "2i", 0.3569, 0.146, 0.9653], ["N", "2i", 0.348, 0.3148, 0.8164], ["N", "2i", 0.4817, 0.0962, 0.8841], ["H", "2i", 0.3175, 0.4928, 0.7127], ["H", "2i", 0.45, 0.7004, 0.6973], ["H", "2i", 0.4319, 0.0034, 0.1052]], "relaxed_in": "r²SCAN+rVV10", "starting_structure": "a calculated one from the Materials Cloud three-dimensional crystals database, as copied in the data set Massive Atomic Diversity"}, "values": {"refractive_index_at_long_wavelengths": 1.79, "electronic_permittivity": 3.22, "refractive_index_at_589_nm": 1.84, "refractive_index_at_589_nm_by_polarisation": {"at 53° from a": 1.46, "at 19° from b": 1.85, "at 22° from c": 2.15}, "birefringence_at_long_wavelengths": 0.615, "birefringence_at_589_nm": 0.683, "abbe_number": 22, "onset_of_direct_absorption_at_1_per_μm_eV": 4.24, "onset_above_band_gap_eV": 0.13, "onset_of_direct_absorption_at_10_per_μm_eV": 4.4, "direct_absorption_at_589_nm_per_μm": 0, "efficiency_of_an_ideal_solar_cell_0.5_μm_thick_by_direct_absorption_percent": 0.0}, "ground_state": {"method": "r²SCAN+rVV10", "program": "dft", "energy_above_hull_meV_per_atom": 392, "magnetic_order": "none"}, "notes_on_the_results": {"notes": ["Every transition is moved up by 1.00 eV, which makes the least direct gap 4.24 eV, as in HSE06. The band gap in HSE06 is 4.11 eV, and without phonons nothing is absorbed between the two.", "The transition across r²SCAN+rVV10's least direct gap, at the zone-boundary point k = (−0.5, 0.5, 0.5), is weak: its Kane energy 2|p|²/m is 0.18 eV, as a mean over polarisations. The first transition at that point whose mean Kane energy is 1 eV or more lies 1.38 eV higher.", "Some polarisation reaches 1 per μm at 4.24 eV, and at 4.45 eV all of them do, a spread of 0.22 eV. The first polarisation lies at 42° from a and the last at 57° from a, 83° apart.", "Up to 11 eV, the mean ε₂, smoothed by 0.1 eV, has peaks of 3.4 at 5.2 eV, 5.3 at 5.7 eV and 3.7 at 7.6 eV.", "The onsets share the error of HSE06's gap. In our tests on crystals other than halides to which it gave 4 to 6 eV, HSE06 missed 14 measured band gaps by 0.4 eV on average, nearly always too narrow, and 28 edges of absorption by as much, either way."]}, "run_times": {"this_property": ["HSE06 single point with band energies (38 atoms, 16 k-points, bands at 5 k-points): 31 s on 16 vCPUs (AMD EPYC).", "r²SCAN+rVV10 single point with independent-particle optics (38 atoms, 48 k-points, 12-point k-mesh for the optics, 184 bands, k·p interpolation between the k-points): 27 s on 16 vCPUs (AMD EPYC).", "r²SCAN+rVV10 single point with independent-particle optics (38 atoms, 48 k-points, 1 k-point for the optics, 55 empty bands): 27 s on 16 vCPUs (AMD EPYC).", "Together these used 23 vCPU-minutes."]}}